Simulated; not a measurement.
{"formula": "RbC2N7O6", "space_group": "P-1", "property": "surface energy and band edges", "of": {"face": "(1 0 0)", "termination": "half a plane of O, with O at 0.37 Å beneath it as cut"}, "method": {"name": "r²SCAN on a slab, with HSE06 for the band edges that are marked so", "program": "dft", "known_error": "In our tests on ten faces, ionisation energies were on average 0.4 eV off in HSE06 and 0.8 in r²SCAN, and up to 1.1 and 1.7 too low (MgO), and seven faces' affinities 0.3 and 0.4 eV off on average, and up to 0.9 and 1.2; the surface energy is untested."}, "notes": ["The cut leaves half of one plane on each side, and a face that ends in a whole plane can have very different values.", "The cut breaks 8.0 Rb–O (3.40 to 3.70 Å) and 5.3 Rb–N (3.05 to 3.14 Å) bonds per nm², for the two new faces together.", "The slab is bare and stoichiometric. A learned potential (PET-OMat) chose its cut and starting positions, from which r²SCAN relaxed it, with its middle held. A reconstruction may have been missed.", "The remaining notes are on the crystal's structure and ground state.", "The gap in r²SCAN is typically 20 to 30% too narrow, by our tests."], "caution": "Some of these results are doubtful; see the notes after them.", "values": {"surface_energy_J_per_m2": 0.095, "ionisation_energy_eV": 7.51, "electron_affinity_eV": 4.9, "ionisation_energy_hse06_eV": 8.29, "electron_affinity_hse06_eV": 4.39, "gap_at_face_eV": 2.61, "tensile_surface_stress_averaged_over_directions_N_per_m": 0.1, "outer_atoms_move_out_from_slab_middle_A": {"O": -0.07}}, "structure": {"cell": {"a": 5.901, "b": 7.608, "c": 9.955, "alpha": 84.98, "beta": 78.24, "gamma": 88.39}, "sites": [["Rb", "2i", 0.2426, 0.2029, 0.3354], ["C", "2i", 0.3396, 0.2809, 0.777], ["C", "2i", 0.4822, 0.7035, 0.3492], ["N", "2i", 0.1633, 0.1384, 0.7654], ["N", "2i", 0.2077, 0.4527, 0.8146], ["N", "2i", 0.2155, 0.6206, 0.5138], ["N", "2i", 0.2684, 0.7845, 0.5288], ["N", "2i", 0.3468, 0.5657, 0.4001], ["N", "2i", 0.4369, 0.2158, 0.9087], ["N", "2i", 0.437, 0.8411, 0.4254], ["O", "2i", 0.0009, 0.5471, 0.1684], ["O", "2i", 0.0633, 0.1671, 0.671], ["O", "2i", 0.1421, 0.0122, 0.8497], ["O", "2i", 0.3265, 0.2592, 0.0173], ["O", "2i", 0.3307, 0.5728, 0.8265], ["O", "2i", 0.3898, 0.8742, 0.1108]], "relaxed_in": "r²SCAN", "starting_structure": "a measured one from the Crystallography Open Database", "slab": {"atoms": 96, "thickness_A": 17.3, "surface_cell": {"a": 7.61, "b": 9.95, "gamma": 85.0}}}, "ground_state": {"method": "r²SCAN", "program": "dft", "energy_above_hull_meV_per_atom": 732, "magnetic_order": "none"}, "notes_on_the_results": {"notes": ["The face is weakly bound and r²SCAN lacks long-range dispersion forces, so its surface energy may be too low.", "Another cut of this face, which the learned potential puts about as low or lower, wasn't calculated to the end or failed a check."]}, "run_times": {"this_property": ["The learned potential PET-OMat, first guess at the structure, which DFT may not use (32 atoms): 18 s on 4 vCPUs (Intel Xeon).", "The learned potential PET-OMat, screening and relaxations of candidate slabs, 3 runs (at most 128 atoms): from 3.8 min (1 face) to 21 min (16 faces) on 16 vCPUs (AMD EPYC), summing to 31 min.", "r²SCAN relaxation in a fixed cell, unconverged (64 atoms, 6 k-points, cell with vacuum, 50 steps): 3.0 min on 16 vCPUs (AMD EPYC).", "r²SCAN relaxation in a fixed cell, 7 runs (cell with vacuum): from 22 s (64 atoms, 6 k-points, 8 steps) to 54 s (96 atoms, 6 k-points, 9 steps) on 16 vCPUs, summing to 4.8 min.", "r²SCAN single point, 14 runs: from 7 s (32 atoms, 36 k-points) to 31 s (96 atoms, 12 k-points, cell with vacuum) on 16 vCPUs, summing to 4.0 min.", "r²SCAN single point with band energies, 4 runs: from 8 s (32 atoms, 24 k-points, bands at 1 k-point) to 78 s (96 atoms, 12 k-points, bands at 22 k-points, cell with vacuum) on 16 vCPUs (AMD EPYC), summing to 3.5 min.", "r²SCAN single point with band energies (32 atoms, 18 k-points, bands at 1 k-point): 13 s on 4 vCPUs (AMD EPYC).", "HSE06 single point with band energies (32 atoms, 24 k-points, bands at 3 k-points): 18 s on 32 vCPUs (AMD EPYC).", "HSE06 single point, 3 runs (64 atoms, cell with vacuum): from 61 s (4 k-points) to 89 s (6 k-points) on 16 vCPUs, summing to 3.8 min.", "Together these used 13 vCPU-hours.", "These runs were for 4 cuts of its faces together."]}}